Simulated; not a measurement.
{"formula": "BaTeO4", "space_group": "I4_1/a", "property": "band gap", "method": {"name": "HSE06, without phonons or spin–orbit coupling, but for the values that name the coupling", "program": "dft", "known_error": "In our tests on crystals other than halides to which it gave 4 to 6 eV, HSE06 missed 14 measured band gaps by 0.4 eV on average, nearly always too narrow, and 28 edges of absorption by as much, either way."}, "notes": ["The change that spin–orbit coupling makes to the gap is from HSE06 made self-consistent with it."], "values": {"band_gap_eV": 4.63, "gap_type": "direct", "valence_top_at": "Γ", "conduction_bottom_at": "Γ", "least_direct_gap_eV": 4.63, "band_gap_with_spin_orbit_eV": 4.62, "least_direct_gap_with_spin_orbit_eV": 4.62}, "structure": {"origin_choice": 2, "cell": {"a": 5.698, "c": 12.598}, "sites": [["Ba", "4a", 0, 0.25, 0.125], ["Te", "4b", 0, 0.25, 0.625], ["O", "16f", 0.1354, 0.0192, 0.7044]], "relaxed_in": "r²SCAN", "starting_structure": "a calculated one from the Open Quantum Materials Database"}, "ground_state": {"method": "r²SCAN", "program": "dft", "energy_above_hull_meV_per_atom": 56, "band_gap_eV": 3.42, "band_gap_with_spin_orbit_eV": 3.42, "magnetic_order": "none"}, "notes_on_the_results": {"notes": ["The remaining notes are on the crystal's structure and ground state.", "The crystal lies 56 meV per atom above another structure of this formula, one from the Materials Project in space group Pbcn."]}, "run_times": {"this_property": ["HSE06 single point with band energies (12 atoms, 32 k-points, bands at 2 k-points): 8 s on 16 vCPUs (AMD EPYC).", "HSE06 single point (12 atoms, 16 k-points): 5 s on 16 vCPUs (Intel Xeon).", "HSE06+SOC single point (12 atoms, 16 k-points): 39 s on 16 vCPUs (Intel Xeon).", "Together these used 14 vCPU-minutes."]}}